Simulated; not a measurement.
{"formula": "SbTeI", "space_group": "C2/m", "property": "relaxed structure and ground state", "method": {"name": "r²SCAN-L", "program": "VASP 6.6.1", "in_general": "The crystal is relaxed with density functional theory in VASP, a plane-wave PAW code, using r²SCAN-L, a meta-GGA functional that takes the density's Laplacian in place of the orbitals' kinetic energy, with spin. DFT starts from a learned potential's guess (PET-MAD or PET-OMat) where that lies near the starting structure, and from the starting structure too where the guess goes far. A few collinear magnetic orders are tried wherever a moment survives, and the relaxation keeps the starting symmetry unless such an order lowers it. All this is at 0 K, for perfectly ordered crystals, without zero-point energy, spin–orbit coupling, a Hubbard U or long-range dispersion forces. VASP gives the energies, forces and stresses, and our own optimiser moves the atoms and the cell, with the stress corrected for the finite cutoff. With moments it converges badly in VASP at these settings. In our tests on 16 small magnets a tenth of its runs failed, and only four crystals had a result after four or more hours on 16 CPUs. Four elements that it doesn't take here converged in it to energies that seem too low by over 0.1 eV per atom, and a compound could do the same.", "caveats": ["Spin–orbit coupling, which is left out, may narrow this gap. In our tests on 207 iodides, pooled over methods from PBE and r²SCAN to hybrids and G₀W₀, it took 0.2 eV off the gap in the median, and up to 0.5.", "In our tests this functional took one or more elements, which it isn't run on, to energies that seem too low by over 0.1 eV per atom. A compound could do the same.", "It is sometimes given in P-1, a subgroup of this structure's C2/m."]}, "values": {"volume_Å3_per_atom": 38.85, "density_g_per_cm3": 5.36, "formation_energy_eV_per_atom": -0.257, "band_gap_eV": 1.03, "least_direct_gap_eV": 1.3, "magnetic_order": "none"}, "structure": {"cell": {"a": 14.584, "b": 4.304, "c": 9.724, "beta": 130.22}, "sites": [["Sb", "4i", 0.1324, 0, 0.2604], ["Te", "4i", 0.1821, 0, 0.5952], ["I", "4i", 0.427, 0, 0.1379]], "relaxed_in": "r²SCAN-L", "starting_structure": "a measured one from the Crystallography Open Database", "before_relaxation": {"space_group": "C2/m", "cell": {"a": 13.676, "b": 4.228, "c": 9.194, "beta": 128.59}, "sites": [["Sb", "4i", 0.1342, 0, 0.2534], ["Te", "4i", 0.174, 0, 0.5944], ["I", "4i", 0.4184, 0, 0.1365]]}}, "measured": ["Measured at an unlisted temperature: a = 13.676 Å, b = 4.228 Å, c = 9.194 Å and β = 128.59° (Ibanez et al., Journal of Solid State Chemistry, 1983; COD 1008205). The relaxed volume is 12.2% larger. In the measured cell, the relaxed fractional coordinates put every atom within 0.11 Å of its measured place."], "notes_on_the_results": {"notes": ["Relaxed SbTeI: space group C2/m, 6 atoms in the primitive cell, 38.85 Å³ per atom, 5.36 g/cm³", "Neighbours: Sb has 3 Te (1 at 2.84 and 2 at 3.00 Å) and 2 I at 3.23 Å [SbTe₃I₂ square pyramid]. Te has 3 Sb (1 at 2.84 and 2 at 3.00 Å). I has 2 Sb at 3.23 Å (84° apart). The shortest Sb–Sb distance is 3.91 Å.", "The strongest bonds, judged by their lengths, form chains, and the shortest contact between those is Sb–Sb at 3.91 Å.", "Formation energy: −0.257 eV per atom, from rhombohedral Sb (space group R-3m), trigonal Te (space group P3_121) and solid I₂ (space group Cmce).", "Magnetism: no moments survive from a start with parallel spins.", "Band gap (r²SCAN-L): 1.03 eV, indirect, from a point near k = (0.02, 0.15, 0) to the zone-boundary point k = (0, 0, 0.5). The least direct gap is 1.30 eV, at the zone-boundary point k = (1, 0, −0.5). Spin–orbit coupling, which is left out, may narrow this gap. In our tests on 207 iodides, pooled over methods from PBE and r²SCAN to hybrids and G₀W₀, it took 0.2 eV off the gap in the median, and up to 0.5. Here k is in the reciprocal axes of the conventional cell."]}, "run_times": {"this_calculation": ["VASP, r²SCAN-L single point (6 atoms, 24 k-points, spin-polarised, light settings): 4.3 min on 4 vCPUs (AMD EPYC).", "The learned potential PET-OMat, finite-difference Hessian to precondition DFT's relaxation, 2 runs (6 atoms): 7 to 8 s each on 4 vCPUs (AMD EPYC).", "VASP, r²SCAN-L relaxation, 2 runs (6 atoms): 12 min (48 k-points, 5 steps) and 20 min (81 k-points, 6 steps) on 16 vCPUs (AMD EPYC).", "VASP, r²SCAN-L single point with band energies (6 atoms, 40 k-points, bands at 129 k-points): 3.7 min on 16 vCPUs (AMD EPYC).", "Together these used 10 vCPU-hours."]}}